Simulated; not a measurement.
{"formula": "TlAgMg2S4", "space_group": "I-42m", "property": "spin–orbit splittings at the band edges", "method": {"name": "r²SCAN with spin–orbit coupling", "program": "dft", "known_error": "In our tests on 11 semiconductors with no atom heavier than tellurium, r²SCAN's split-off energies were typically 5% under the measured ones (in Carrier and Wei, arXiv:cond-mat/0403409), while its gaps are usually too narrow, and its spin splittings have had only one test against measurement (Sakano et al., arXiv:1205.3005)."}, "notes": ["The bands, and so the gap, were made self-consistent with spin–orbit coupling, with no atom moved.", "The remaining notes are on the crystal's structure and ground state.", "r²SCAN puts Cu's and Ag's filled d levels too high, so such a compound's gap is typically 0.6 to 1.1 eV too narrow, and can close."], "values": {"r²SCAN_gap_without_the_coupling_eV": 1.41, "r²SCAN_gap_with_the_coupling_eV": 1.4, "valence_top_at": "Γ", "conduction_bottom_at": "Γ", "valence_spin_splitting_meV": 0, "valence_spin_splitting_coefficient_α_eV_Å": 0.11, "conduction_spin_splitting_meV": 0, "conduction_spin_splitting_coefficient_α_eV_Å": 0.07}, "structure": {"cell": {"a": 5.834, "c": 11.333}, "sites": [["Tl", "2a", 0, 0, 0], ["Ag", "2b", 0, 0, 0.5], ["Mg", "4d", 0, 0.5, 0.25], ["S", "8i", 0.2507, 0.2507, 0.3674]], "relaxed_in": "r²SCAN", "starting_structure": "a calculated one from the Alexandria database"}, "ground_state": {"method": "r²SCAN", "program": "dft", "energy_above_hull_meV_per_atom": 30, "magnetic_order": "none"}, "notes_on_the_results": {"notes": ["Without the coupling, the valence edge at Γ has three levels within 216 meV. With it, the second pair of levels there lies 22 meV lower than the first, and the third 229 meV lower. The closest fit to one threefold level has a split-off energy of 35 meV. That doesn't count as a value, since unrelated levels can fit so small an energy by chance.", "Without the coupling, the conduction edge isn't a threefold level that lies clear of the other bands, so it gets no split-off energy.", "Spins at the valence edge: the band's two branches lie within 1 meV of each other. Near Γ they part by 2αk, with a linear coefficient α of 0.11 eV Å across [0 0 1] and next to nothing along it. The two branches carry next to no spin.", "Spins at the conduction edge: the band's two branches lie within 1 meV of each other. Near Γ they part by 2αk, with a linear coefficient α of 0.07 eV Å across [0 0 1] and next to nothing along it. The spins turn the opposite way to k as k goes round the point, in Dresselhaus's pattern. Their component along any one axis makes up at most 50% of their squared length, with each direction of k weighted by its splitting squared. Rashba's pattern makes up 0% of the spins' squared length, with the same weights."]}, "run_times": {"this_property": ["r²SCAN+SOC single point with band energies (8 atoms, 75 k-points, with a search for the band edges over many further k-points): 8 s on 16 vCPUs (AMD EPYC)."]}}